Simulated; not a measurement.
{"formula": "K3AgF7", "space_group": "Cm", "property": "orbital make-up of the electronic states", "method": {"name": "r²SCAN, with Löwdin's projections of the states", "program": "our DFT code", "known_error": "In our tests on 61 crystals, our DFT code and VASP agreed within 0.05 eV on a centre and 1 point on a share nine times in ten, but another choice of orbitals often changes a share by 10 to 60% of itself, and typically moves a centre by 0.1 eV, or by 0.3 for an early metal's d and 0.7 for a metal's p."}, "notes": ["Our DFT code projects the states on free atoms' orbitals, made orthogonal by Löwdin's method, and our own script averages over energy, so counts and shares are approximate.", "A shell's centre is the mean energy of the middle 80% of its filled states, over all its element's atoms, and its marks are the means around their 10% and 90% points. Its count includes its share of the bonds, so a formally empty shell has one too.", "What a shell has below the lowest energy that is counted, as in the 2s bands of N, O and F, is left out, so its count can be short.", "Energies are from the valence-band top, and states are counted down to −12 eV, or −17 for K 3p. A shell may have gaps between its marks, so its centre is a mean and needn't be a level. Weight in a distant band can pull a mark far out, and the centre too.", "The shares of the highest filled and the lowest empty state are means over any states that are degenerate with them. Those within 0.3 eV can differ, since a flatter band nearby can outweigh that state.", "The rest of the states lies in shells that aren't named, such as most elements' outer s, or in no orbital, as between the atoms. Most metals' empty p shells aren't projected on, so their neighbours' counts and shares take in part of that weight.", "The remaining notes are on the crystal's structure and ground state.", "r²SCAN can choose the wrong magnetic order, or give one to a crystal that really has none."], "caution": "The crystal's structure or ground state is in some doubt; see the notes after the results.", "structure": {"cell": {"a": 7.235, "b": 7.674, "c": 7.046, "beta": 108.97}, "sites": [["K", "2a", 0, 0, 0], ["K", "4b", 0.1108, 0.2631, 0.549], ["Ag", "2a", 0.4976, 0, 0.0626], ["F", "2a", 0.3763, 0, 0.3029], ["F", "2a", 0.6071, 0, 0.8208], ["F", "2a", 0.9078, 0, 0.6146], ["F", "4b", 0.1755, 0.3208, 0.2029], ["F", "4b", 0.3177, 0.1765, 0.9188]], "relaxed_in": "r²SCAN", "starting_structure": "a calculated one from the Alexandria database"}, "values": {"filled_shells": {"K 3p": {"electrons_per_atom": 6.0, "centre_eV": -10.36, "lower_mark_eV": -10.6, "upper_mark_eV": -10.2}, "Ag 4d": {"electrons_per_atom": 8.6, "centre_eV": -4.97, "lower_mark_eV": -6.6, "upper_mark_eV": -1.4}, "F 2p": {"electrons_per_atom": 5.6, "centre_eV": -2.2, "lower_mark_eV": -4.7, "upper_mark_eV": -0.3}}, "shares_within_0.3_eV_of_the_valence_band_top_percent": {"F 2p": 94, "Ag 4d": 3, "the rest": 3}, "shares_within_0.3_eV_of_the_conduction_band_bottom_percent": {"F 2p": 61, "Ag 4d": 37, "the rest": 2}, "shares_of_the_highest_filled_state_percent": {"F 2p": 97, "Ag 4d": 1, "the rest": 2}, "shares_of_the_lowest_empty_state_percent": {"F 2p": 58, "Ag 4d": 39, "the rest": 3}, "other_spins_edge_below_the_valence_band_top_eV": 0.01, "other_spins_edge_above_the_conduction_band_bottom_eV": 0.1, "top_and_bottom_have_opposite_spins": true}, "ground_state": {"method": "r²SCAN", "program": "our DFT code", "energy_above_hull_meV_per_atom": 43, "magnetic_order": "ferromagnetic", "kind_of_order_is_decided_in_this_method": false}, "notes_on_the_results": {"notes": ["The highest energy at which K 3p holds most of the states is −10.14 eV, and the next band begins 3.20 eV above that.", "The remaining notes are on the crystal's structure and ground state.", "The crystal's relaxation moved far from the starting structure.", "The magnetic order is undecided, since the lowest states are too close to rank with confidence.", "Without a U, the gap in r²SCAN of a compound with moments on an open d shell can be several times too narrow."]}, "run_times": {"this_property": ["Our DFT code, r²SCAN single point with density of states (11 atoms, 180 k-points, 1,089-point k-mesh for the density of states, spin-polarised): 2.4 min on 16 vCPUs (Intel Xeon)."]}}